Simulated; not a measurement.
{"title": "Infrared bands before and after a step. First ligand exchange, on hydroxylated monoclinic HfO₂(-111), with 2.3 terminal OH and 2.3 bridging OH per nm²: HfCp₂Cl₂ binds at O–H and loses Cl as HCl", "sort": "first ligand exchange", "process": "Steps of this sort occur in a precursor's half-cycle of atomic layer deposition. These molecules and this surface are one of many combinations that were calculated for comparison, and need not be a working process.", "equation": "O–H* + HfCp₂Cl₂ → O–Hf(C₅H₅)₂Cl* + HCl", "notation": "A star marks what is bound to the surface. Cp is cyclopentadienyl.", "surface": "hydroxylated monoclinic HfO₂(-111), with 2.3 terminal OH and 2.3 bridging OH per nm²", "molecules": ["HfCp₂Cl₂, dichlorobis(cyclopentadienyl)hafnium", "HCl, hydrogen chloride"], "series": [{"series": "on several surfaces: HfCp₂Cl₂ binds at X–H and loses Cl as HCl", "what_changes": "the surface", "here": "hydroxylated monoclinic HfO₂(-111), with 2.3 terminal OH and 2.3 bridging OH per nm²"}, {"series": "on hydroxylated monoclinic HfO₂(-111), with 2.3 terminal OH and 2.3 bridging OH per nm²: Hf(C₅H₅)₂L₂ binds at O–H and loses L as HL", "what_changes": "the ligand L", "here": "Cl"}, {"series": "on hydroxylated monoclinic HfO₂(-111), with 2.3 terminal OH and 2.3 bridging OH per nm²: a precursor of Hf binds at O–H and loses Cl as HCl", "what_changes": "the rest of the precursor", "here": "HfCp₂Cl₂"}], "method": {"structures": "The slab was cut from the bulk crystal, with 3 trilayers, of which the lowest is held. Water was split on it, at places that were sought with the learned potential PET-MAD and ranked in r²SCAN+rVV10. Its back has the same ending, which is held too. The cell has r²SCAN+rVV10's own lattice constants. A terminal OH can lean over to bridge two Hf at almost no change of energy, so an adsorbate can move it. On the like face of ZrO₂ every OH is bridging. A learned potential (or in a few steps a rule) proposed the step's product, and r²SCAN+rVV10 in our DFT code relaxed it and the surface before the step. Lower forms may exist. The periodic cell is 11.87 by 12.09 Å at 114°, with about 10 Å of vacuum along z. For this record each method relaxed all but the 45 held atoms again, in that same cell, by our quasi-Newton optimiser on VASP's forces, to 0.015 eV/Å unless a doubt says otherwise.", "dft": "Plane-wave PAW DFT in VASP 6.6.1, with a cutoff of 520 eV, the Γ point alone, Gaussian smearing of 0.01 eV, a dipole correction, and no spin unless a note says so. A value is r²SCAN+rVV10's unless it names another method.", "vibrations": "Each method's force constants are from central differences of its forces, at ±0.03 Å, or ±0.015 Å for an H on C, N, O, F or another H. Only the atoms whose positions are listed move: the added and the reacting groups, some other groups whose bond to H the step stretches, shortens or turns, and some of the atoms that hold them. The others are held in place, and atoms that a translation of the slab relates share their constants.", "bands": "A band gathers nearby modes with one assignment, and gives their summed intensity and their mean wavenumber, weighted by the intensities of r²SCAN+rVV10's modes. Another method's modes, and those with every moving H replaced by D, are matched by overlap, and left out where that is poor. Modes under 300 cm⁻¹ aren't given, nor the slab's own, nor most that are dark because like groups move out of phase. A band's coupling is the kinetic energy that the held neighbours would have as free masses, as a share of its own. It's stated from 4%, where the band is less sure, and the band is left out from 8%, or from 30% for a ligand's own motion. Some that are given still lie among the slab's own phonons, and would mix with them.", "assignments": "Our code makes the assignments, by each bond's share of the potential energy and the bends' kinetic energies. Shares are rough for bends, and for bonds in a ring or a bridge, so a name with a share under half is unsure too. “On” lists a group's bonded neighbours, and a dash says nothing of a bond's order. Symmetric and antisymmetric compare a bridge's bonds to like atoms, and otherwise the like bonds of the atom that is named first. A skeletal bend changes the directions of the named atom's bonds to heavy atoms. Its share is scaled down above 1100 cm⁻¹, where such motion is mostly recoil. A group is called hydrogen-bonded if its H points towards a C, N, O or F within 2.2 Å, and weakly so within 2.6 Å. Those limits are 2.3 and 2.9 Å for a heavier chalcogen or halogen, and 1.8 and 2.05 Å for a hydride. A force constant is the Cartesian one between the bond's two atoms, along the bond, and not a valence one.", "intensities": "An intensity is the usual double-harmonic one, per mole of cells, for only the named directions of the field. The normal one is from the slope of the whole cell's dipole, so it includes the slab's screening, and is that for a field in the vacuum. That slope is found from the forces in fields of ±0.1 V/Å in PBEsol, and otherwise from the displacements. The in-plane one sums both directions, from PBEsol's Born charges by perturbation theory, with no dipole correction. These are rough on so few k-points, and what their sum misses zero by is taken off the slab's own heavy atoms. ", "anharmonicity": "“With anharmonicity” is an estimate for stretches of H, which takes each bond as a Morse oscillator whose exponent is from DFT's forces at ±0.06 Å, with one exponent for all of a carbon's H. It's rough for hydrogen-bonded groups."}, "known_errors": ["Against 27 measured bands of groups on oxides and nitrides, mostly as powders or films, r²SCAN+rVV10's wavenumbers (with anharmonicity for stretches of H, and otherwise harmonic) are a median 1.5% off, or 27 cm⁻¹, with 11 too high. 25 are within 6%, and the worst is 9% off. Of 24 differences of 20 cm⁻¹ or more between like bands, 19 have the right sign, and their median error is 60%. 2 more measured bands couldn't be matched with a calculated one. 1 hadn't finished, and couldn't turn the verdict. That missed our marks, which were a median of 2.5%, nine in ten within 6%, four signs in five, and differences to 50%.", "Intensities weren't checked on surfaces. In 21 measured bands of 8 small gases, r²SCAN+rVV10's are a median 18% off, and lie between 0.7 and 1.6 times the measured ones, which are themselves unsure by 10 to 20%.", "On 10 structures, letting one more shell of atoms move moved the bands above 1200 cm⁻¹ by a median of under 0.1% (at most 0.9%), and moved or split the lower ones by a median 0.7% (at most 7.4%). The former's intensities of over 10 km/mol changed by a median of under 1% (at most 87%).", "On 10 structures, a cutoff of 800 eV with finer grids (or on a metal a finer k-mesh and semicore shells) moved the bands above 1200 cm⁻¹ by a median 0.4% (at most 0.9%), and moved or split the lower ones by a median 0.2% (at most 2.1%). The former's intensities of over 10 km/mol changed by a median 3% (at most 25%).", "Wavenumbers are unscaled, and are for this one structure at rest, with its periodic images moving in phase. Overtones, Fermi resonances, line widths, temperature, other conformers and sites, and coupling to groups that are held are all left out."], "doubts": ["Some of these results are doubtful; see the notes after them."], "before_the_step": {"moving_atoms": "H₂O₂", "modes_given": "6 of 12", "bands": [{"assignment": "O–H stretch of OH on two Hf", "at": "O115 O121", "modes": 2, "harmonic_per_cm": {"r²SCAN+rVV10": 3761, "rev-vdW-DF2": 3633, "PBEsol": 3636}, "range_per_cm": [3754, 3764], "with_anharmonicity_per_cm": 3574, "harmonic_with_D_per_cm": 2736, "bond_Å": {"r²SCAN+rVV10": 0.965, "rev-vdW-DF2": 0.975, "PBEsol": 0.976}, "force_constant_eV_per_Å2": 48.1}, {"assignment": "bend of OH on two Hf", "at": "O115 O121", "modes": 2, "harmonic_per_cm": {"r²SCAN+rVV10": 830, "rev-vdW-DF2": 809, "PBEsol": 805}, "range_per_cm": [824, 835], "harmonic_with_D_per_cm": 616}, {"assignment": "bend of OH on two Hf", "at": "O121", "modes": 1, "harmonic_per_cm": {"r²SCAN+rVV10": 721, "rev-vdW-DF2": 708, "PBEsol": 703}, "harmonic_with_D_per_cm": 531, "normal_intensity_km_per_mol": {"r²SCAN+rVV10": 57, "rev-vdW-DF2": 52, "PBEsol": 53}, "in_plane_intensity_km_per_mol": {"PBEsol": 75}}, {"assignment": "bend of OH on two Hf", "at": "O115", "coupling_percent": 5, "modes": 1, "harmonic_per_cm": {"r²SCAN+rVV10": 554, "rev-vdW-DF2": 530, "PBEsol": 543}, "harmonic_with_D_per_cm": 426}], "strongest_left_out_for_their_coupling": ["antisymmetric Hf–O stretch of OH on two Hf", "Hf–O stretch of OH on two Hf", "symmetric Hf–O stretch of OH on two Hf", "skeletal bend at OH on two Hf"], "agreement": "rev-vdW-DF2's wavenumbers lie a mean 3.0% below r²SCAN+rVV10's, and it agrees on the order of 2 of 2 pairs of bands 20 to 200 cm⁻¹ apart. PBEsol's wavenumbers lie a mean 2.7% below r²SCAN+rVV10's, and it agrees on the order of 2 of 2 pairs of bands 20 to 200 cm⁻¹ apart.", "positions_Å": "O115 6.63 6.27 14.89; H118 6.35 5.52 15.43; O121 9.28 10.42 15.18; H124 8.85 11.17 15.61"}, "after_the_step": {"moving_atoms": "Hf₃C₁₀H₁₁O₂Cl", "modes_given": "52 of 81", "bands": [{"assignment": "O–H stretch of hydrogen-bonded OH on two Hf", "at": "O115", "modes": 1, "harmonic_per_cm": {"r²SCAN+rVV10": 3418, "rev-vdW-DF2": 3261, "PBEsol": 3177}, "with_anharmonicity_per_cm": 3176, "harmonic_with_D_per_cm": 2490, "bond_Å": {"r²SCAN+rVV10": 0.981, "rev-vdW-DF2": 0.994, "PBEsol": 1.0}, "force_constant_eV_per_Å2": 40.4, "hydrogen_bond": "1.89 Å from H to O"}, {"assignment": "C–H stretch of CH on two C and Hf", "modes": 10, "harmonic_per_cm": {"r²SCAN+rVV10": 3203, "rev-vdW-DF2": 3124, "PBEsol": 3121}, "range_per_cm": [3180, 3234], "with_anharmonicity_per_cm": 3077, "harmonic_with_D_per_cm": 2371, "normal_intensity_km_per_mol": {"r²SCAN+rVV10": 20, "rev-vdW-DF2": 19, "PBEsol": 21}, "in_plane_intensity_km_per_mol": {"PBEsol": 94}, "bond_Å": {"r²SCAN+rVV10": 1.082, "rev-vdW-DF2": 1.09, "PBEsol": 1.092}, "force_constant_eV_per_Å2": 33.5}, {"assignment": "bend of CH on two C and Hf", "share_percent": 55, "mixed_with": "C–C stretch of CH on two C and Hf (36%)", "modes": 4, "harmonic_per_cm": {"r²SCAN+rVV10": 1471, "rev-vdW-DF2": 1433, "PBEsol": 1432}, "range_per_cm": [1466, 1479], "harmonic_with_D_per_cm": 1353, "normal_intensity_km_per_mol": {"r²SCAN+rVV10": 2.4, "rev-vdW-DF2": 2.2, "PBEsol": 2.8}, "in_plane_intensity_km_per_mol": {"PBEsol": 10}}, {"assignment": "C–C stretch of CH on two C and Hf", "share_percent": 71, "mixed_with": "bend of CH on two C and Hf (15%)", "modes": 4, "harmonic_per_cm": {"r²SCAN+rVV10": 1394, "rev-vdW-DF2": 1363, "PBEsol": 1377}, "range_per_cm": [1390, 1397], "harmonic_with_D_per_cm": 1361, "normal_intensity_km_per_mol": {"r²SCAN+rVV10": 0.5, "rev-vdW-DF2": 0.4, "PBEsol": 0.4}, "in_plane_intensity_km_per_mol": {"PBEsol": 2.4}, "bond_Å": {"r²SCAN+rVV10": 1.415, "rev-vdW-DF2": 1.421, "PBEsol": 1.418}, "force_constant_eV_per_Å2": 29.1}, {"assignment": "bend of CH on two C and Hf", "modes": 2, "harmonic_per_cm": {"r²SCAN+rVV10": 1291, "rev-vdW-DF2": 1254, "PBEsol": 1238}, "harmonic_with_D_per_cm": 1012, "normal_intensity_km_per_mol": {"r²SCAN+rVV10": 0.2, "rev-vdW-DF2": 0.1, "PBEsol": 0.1}, "in_plane_intensity_km_per_mol": {"PBEsol": 0.6}}, {"assignment": "C–C stretch of CH on two C and Hf", "share_percent": 70, "modes": 2, "harmonic_per_cm": {"r²SCAN+rVV10": 1151, "rev-vdW-DF2": 1126, "PBEsol": 1137}, "harmonic_with_D_per_cm": 1091, "normal_intensity_km_per_mol": {"r²SCAN+rVV10": 0.3, "rev-vdW-DF2": 0.3, "PBEsol": 0.4}, "in_plane_intensity_km_per_mol": {"PBEsol": 2.4}, "bond_Å": {"r²SCAN+rVV10": 1.415, "rev-vdW-DF2": 1.421, "PBEsol": 1.418}, "force_constant_eV_per_Å2": 29.1}, {"assignment": "bend of CH on two C and Hf", "share_percent": 79, "mixed_with": "C–C stretch of CH on two C and Hf (20%)", "modes": 4, "harmonic_per_cm": {"r²SCAN+rVV10": 1093, "rev-vdW-DF2": 1063, "PBEsol": 1057}, "range_per_cm": [1082, 1106], "normal_intensity_km_per_mol": {"r²SCAN+rVV10": 2.0, "rev-vdW-DF2": 1.9, "PBEsol": 2.3}, "in_plane_intensity_km_per_mol": {"PBEsol": 11}}, {"assignment": "bend of CH on two C and Hf", "share_percent": 61, "mixed_with": "C–C stretch of CH on two C and Hf (34%)", "modes": 4, "harmonic_per_cm": {"r²SCAN+rVV10": 1039, "rev-vdW-DF2": 1011, "PBEsol": 1010}, "range_per_cm": [1032, 1045], "harmonic_with_D_per_cm": 793, "normal_intensity_km_per_mol": {"r²SCAN+rVV10": 13, "rev-vdW-DF2": 12, "PBEsol": 12}, "in_plane_intensity_km_per_mol": {"PBEsol": 33}}, {"assignment": "bend of OH on two Hf", "at": "O115", "share_percent": 80, "mixed_with": "bend of CH on two C and Hf (20%)", "modes": 1, "harmonic_per_cm": {"r²SCAN+rVV10": 987, "rev-vdW-DF2": 972, "PBEsol": 996}, "harmonic_with_D_per_cm": 710, "normal_intensity_km_per_mol": {"r²SCAN+rVV10": 1.5, "rev-vdW-DF2": 1.8, "PBEsol": 2.4}}, {"assignment": "bend of CH on two C and Hf", "modes": 4, "harmonic_per_cm": {"r²SCAN+rVV10": 941, "rev-vdW-DF2": 911, "PBEsol": 912}, "range_per_cm": [909, 945], "harmonic_with_D_per_cm": 750, "normal_intensity_km_per_mol": {"r²SCAN+rVV10": 3.0, "rev-vdW-DF2": 2.3, "PBEsol": 2.8}, "in_plane_intensity_km_per_mol": {"PBEsol": 8.3}}, {"assignment": "skeletal bend at CH on two C and Hf", "share_percent": 56, "mixed_with": "bend of CH on two C and Hf (24%); skeletal bend at Hf on 10 C, Cl and O (15%)", "modes": 4, "harmonic_per_cm": {"r²SCAN+rVV10": 860, "rev-vdW-DF2": 833, "PBEsol": 827}, "range_per_cm": [857, 866], "normal_intensity_km_per_mol": {"r²SCAN+rVV10": 0.2, "rev-vdW-DF2": 5.6, "PBEsol": 0.3}, "in_plane_intensity_km_per_mol": {"PBEsol": 2.8}}, {"assignment": "bend of CH on two C and Hf", "mixed_with": "bend of OH on two Hf (10%)", "modes": 7, "harmonic_per_cm": {"r²SCAN+rVV10": 822, "rev-vdW-DF2": 797, "PBEsol": 798}, "range_per_cm": [808, 840], "harmonic_with_D_per_cm": 628, "normal_intensity_km_per_mol": {"r²SCAN+rVV10": 160, "rev-vdW-DF2": 100, "PBEsol": 92}, "in_plane_intensity_km_per_mol": {"PBEsol": 380}}, {"assignment": "antisymmetric Hf–O stretch of O on two Hf", "at": "O121", "share_percent": 69, "mixed_with": "bend of OH on two Hf (22%)", "modes": 1, "harmonic_per_cm": {"r²SCAN+rVV10": 744, "rev-vdW-DF2": 723, "PBEsol": 725}, "bond_Å": {"r²SCAN+rVV10": 1.956, "rev-vdW-DF2": 1.97, "PBEsol": 1.967}, "force_constant_eV_per_Å2": 16.0}, {"assignment": "skeletal bend at CH on two C and Hf", "modes": 4, "harmonic_per_cm": {"r²SCAN+rVV10": 624, "rev-vdW-DF2": 600, "PBEsol": 606}, "range_per_cm": [619, 628], "harmonic_with_D_per_cm": 552}], "strongest_left_out_for_their_coupling": ["symmetric Hf–O stretch of O on two Hf", "antisymmetric Hf–O stretch of OH on two Hf", "skeletal bend at Hf on seven O", "symmetric Hf–O stretch of OH on two Hf"], "agreement": "rev-vdW-DF2's wavenumbers lie a mean 2.9% below r²SCAN+rVV10's, and it agrees on the order of 25 of 25 pairs of bands 20 to 200 cm⁻¹ apart. PBEsol's wavenumbers lie a mean 2.8% below r²SCAN+rVV10's, and it agrees on the order of 25 of 25 pairs of bands 20 to 200 cm⁻¹ apart."}, "difference_spectrum": {"about": "r²SCAN+rVV10's harmonic spectrum of the moving groups alone, after the step less before, for a field along the normal, with Gaussian lines 20 cm⁻¹ wide at half height. These are its largest peaks above 1010 cm⁻¹ that come from the bands given, each as the km/mol of one line of the same height. A band that only shifts makes a loss beside a gain, though one of the two can be too low or too weak to be listed. Gases aren't included. Nor are any groups that were held, whose intensities can change by as much or more, as an adsorbate screens or turns them.", "peaks": [{"per_cm": 3762, "mostly": "O–H stretch of OH on two Hf"}, {"per_cm": 3418, "mostly": "O–H stretch of hydrogen-bonded OH on two Hf"}, {"per_cm": 3232, "gain": 2.6, "mostly": "C–H stretch of CH on two C and Hf"}, {"per_cm": 3202, "mostly": "C–H stretch of CH on two C and Hf"}, {"per_cm": 1477, "gain": 2.1, "mostly": "bend of CH on two C and Hf"}, {"per_cm": 1102, "gain": 1.1, "mostly": "bend of CH on two C and Hf"}, {"per_cm": 1089, "gain": 1.0, "mostly": "bend of CH on two C and Hf"}, {"per_cm": 1036, "gain": 12, "mostly": "bend of CH on two C and Hf"}], "held_groups": "By PBEsol's forces in fields of ±0.1 V/Å, and with each bond as a local mode, the held bonds' stretches' summed normal intensity goes from 89 to 35 km/mol for 4 O–H."}, "notes_on_the_results": {"doubts": ["As the surface before the step was relaxed, Hf107–O121 formed, so it may differ from its description."]}, "run_times": ["r²SCAN+rVV10 relaxation in VASP, after a rough warm-up in PBEsol, 2 runs (126 to 147 atoms): 1,577 to 2,216 s each on 32 vCPUs (AMD EPYC).", "r²SCAN+rVV10 force constants and dipole derivatives by finite differences in VASP, after a rough warm-up in PBEsol, 9 runs (126 to 147 atoms): 3,896 to 14,880 s each on 32 vCPUs (AMD EPYC, Intel Xeon).", "rev-vdW-DF2 relaxation in VASP, after a rough warm-up in PBEsol (126 atoms): 2,655 s on 16 vCPUs (Intel Xeon).", "rev-vdW-DF2 force constants and dipole derivatives by finite differences in VASP, after a rough warm-up in PBEsol, 2 runs (126 atoms): 3,022 to 4,248 s each on 16 vCPUs (AMD EPYC, Intel Xeon).", "PBEsol relaxation in VASP, after a rough warm-up in PBEsol, 2 runs (126 to 147 atoms): 1,535 to 2,140 s each on 16 vCPUs (AMD EPYC).", "PBEsol force constants and dipole derivatives by finite differences in VASP, after a rough warm-up in PBEsol, 6 runs (126 to 147 atoms): 1,836 to 13,031 s each on 16 vCPUs (AMD EPYC, Intel Xeon).", "PBEsol Born charges by perturbation theory in VASP, after a rough warm-up in PBEsol, 2 runs (126 to 147 atoms): 7,050 to 12,716 s each on 16 vCPUs (AMD EPYC).", "PBEsol forces in two fields along the normal in VASP, after a rough warm-up in PBEsol, 2 runs (126 to 147 atoms): 601 to 1,212 s each on 16 vCPUs (AMD EPYC, Intel Xeon).", "rev-vdW-DF2 relaxation in VASP, after a rough warm-up in PBEsol (147 atoms): 1,983 s on 32 vCPUs (Intel Xeon).", "rev-vdW-DF2 force constants and dipole derivatives by finite differences in VASP, after a rough warm-up in PBEsol, 4 runs (147 atoms): 5,390 to 7,465 s each on 32 vCPUs (AMD EPYC, Intel Xeon)."]}